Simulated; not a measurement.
{"formula": "CdP2O6", "space_group": "P2_12_12_1", "property": "orbital make-up of the electronic states", "method": {"name": "r²SCAN, with Löwdin's projections of the states", "program": "our DFT code", "known_error": "In our tests on 61 crystals, our DFT code and VASP agreed within 0.05 eV on a centre and 1 point on a share nine times in ten, but another choice of orbitals often changes a share by 10 to 60% of itself, and typically moves a centre by 0.1 eV, or by 0.3 for an early metal's d and 0.7 for a metal's p."}, "notes": ["Our DFT code projects the states on free atoms' orbitals, made orthogonal by Löwdin's method, and our own script averages over energy, so counts and shares are approximate.", "A shell's centre is the mean energy of the middle 80% of its filled states, over all its element's atoms, and its marks are the means around their 10% and 90% points. Its count includes its share of the bonds, so a formally empty shell has one too.", "In our tests against measurement (in arXiv:1505.05245 and arXiv:2007.11150), r²SCAN put the d states of Zn and Cd 1.6 to 3.2 eV too high.", "Energies are from the valence-band top, and states are counted down to −12 eV, or −17 for Cd 4d. A shell may have gaps between its marks, so its centre is a mean and needn't be a level. Weight in a distant band can pull a mark far out, and the centre too.", "The shares of the highest filled and the lowest empty state are means over any states that are degenerate with them. Those within 0.3 eV can differ, since a flatter band nearby can outweigh that state.", "The remaining notes are on the crystal's structure and ground state.", "The gap in r²SCAN is typically 20 to 30% too narrow, by our tests."], "caution": "Some of these results are doubtful; see the notes after them.", "structure": {"cell": {"a": 7.387, "b": 7.466, "c": 8.51}, "sites": [["Cd", "4a", 0.0223, 0.1425, 0.2072], ["P", "4a", 0.1186, 0.5591, 0.6612], ["P", "4a", 0.1554, 0.163, 0.5955], ["O", "4a", 0.0062, 0.5586, 0.8209], ["O", "4a", 0.0409, 0.6849, 0.5436], ["O", "4a", 0.0817, 0.3627, 0.5991], ["O", "4a", 0.1637, 0.1015, 0.4309], ["O", "4a", 0.1736, 0.8533, 0.1892], ["O", "4a", 0.1856, 0.4209, 0.205]], "relaxed_in": "r²SCAN", "starting_structure": "a calculated one from the Materials Project"}, "values": {"filled_shells": {"Cd 4d": {"electrons_per_atom": 10.0, "centre_eV": -5.53, "lower_mark_eV": -6.5, "upper_mark_eV": -3.5}, "P 3p": {"electrons_per_atom": 1.1, "centre_eV": -5.67, "lower_mark_eV": -10.3, "upper_mark_eV": -1.7}, "O 2p": {"electrons_per_atom": 5.1, "centre_eV": -2.83, "lower_mark_eV": -7.4, "upper_mark_eV": -0.4}}, "shares_within_0.3_eV_of_the_valence_band_top_percent": {"O 2p": 93, "Cd 4d": 4, "P 3p": 1, "the rest": 2}, "shares_within_0.3_eV_of_the_conduction_band_bottom_percent": {"O 2p": 5, "P 3p": 2, "the rest": 93}, "shares_of_the_highest_filled_state_percent": {"O 2p": 92, "Cd 4d": 6, "P 3p": 1, "the rest": 2}, "shares_of_the_lowest_empty_state_percent": {"O 2p": 4, "P 3p": 2, "the rest": 94}}, "ground_state": {"method": "r²SCAN", "program": "our DFT code", "energy_above_hull_meV_per_atom": 19, "magnetic_order": "none"}, "notes_on_the_results": {"notes": ["What a shell has below the lowest energy that is counted, as in the 2s bands of N, O and F, is left out, so its count can be short. That limit may run through a band here, so the marks and centres of P 3p may depend on it.", "The rest of the states lies in shells that aren't named, such as most elements' outer s, or in no orbital, as between the atoms. At the conduction-band bottom it is so large that the named shells are a poor description. Most metals' empty p shells aren't projected on, so their neighbours' counts and shares take in part of that weight.", "The remaining notes are on the crystal's structure and ground state.", "The crystal lies 19 meV per atom above another structure of this formula, one from the Materials Project in space group Pbca."]}, "run_times": {"this_property": ["Our DFT code, r²SCAN single point with density of states (36 atoms, 48 k-points, 448-point k-mesh for the density of states): 2.4 min on 16 vCPUs (Intel Xeon)."]}}